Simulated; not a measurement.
{"formula": "CrO3", "space_group": "C2/c", "property": "phonon spectrum", "method": {"name": "harmonic phonons by finite displacements in r²SCAN+rVV10", "program": "Our DFT code for the forces and phonopy 4.13 for the interpolation, with our own scripts for the force constants and sums", "known_error": "In our tests of r²SCAN, 11 of 136 crystals with a measured structure had an imaginary mode, and in 7 crystals whose lowest mode was at 20i to 73i cm⁻¹, VASP's lay within 9 cm⁻¹ of it."}, "notes": ["The LO–TO splitting is from Born charges and ε∞ found by perturbation theory in our DFT code with r²SCAN.", "The optical frequencies at Γ are without the shift of the longitudinal modes.", "The zone's boundary is listed only where a wave doubles the cell.", "A negative frequency is an imaginary one.", "Wavevectors q are in the reciprocal axes of the conventional cell.", "The remaining notes are on the crystal's structure and ground state.", "In a chromate or an alkali metal's vanadate, the gap in r²SCAN+rVV10 can be too wide, as four were by 15 to 23% in our tests."], "caution": "Some of these results are doubtful; see the notes after them.", "values": {"has_imaginary_modes": null, "highest_frequency_cm-1": 1119, "optical_frequencies_at_gamma_cm-1": [51, 63, 67, 77, 80, 83, 92, 102, 105, 110, 127, 203, 211, 218, 227, 232, 237, 242, 253, 312, 336, 342, 355, 355, 368, 396, 406, 424, 427, 510, 535, 582, 587, 691, 696, 900, 911, 1038, 1046, 1050, 1066, 1084, 1088, 1088, 1097], "highest_longitudinal_frequency_at_gamma_cm-1": 1118, "frequencies_at_zone_boundary_cm-1": {"q = (1, 0, 0)": [-12, 49, 52, 54, 62, 67, 69, 74, 77, 77, 98, 103, 115, 128, 207, 209, 214, 225, 232, 234, 248, 252, 316, 338, 338, 348, 362, 366, 397, 409, 424, 427, 517, 533, 579, 590, 691, 696, 903, 930, 1032, 1046, 1060, 1077, 1079, 1081, 1084, 1119], "q = (1/2, 1/2, 0)": [41, 41, 50, 54, 55, 60, 67, 67, 86, 87, 98, 103, 111, 124, 207, 211, 220, 225, 234, 238, 241, 244, 325, 329, 344, 345, 363, 363, 400, 405, 425, 427, 514, 533, 584, 586, 691, 696, 917, 917, 1046, 1048, 1059, 1065, 1082, 1083, 1100, 1109], "q = (1/2, 1/2, 1/2)": [42, 44, 47, 55, 57, 62, 71, 73, 97, 102, 108, 109, 187, 190, 193, 193, 230, 230, 231, 232, 271, 273, 275, 278, 354, 357, 362, 363, 410, 411, 412, 414, 537, 537, 555, 556, 868, 868, 891, 897, 1050, 1051, 1055, 1057, 1081, 1084, 1096, 1096], "q = (1, 0, 1/2)": [49, 49, 53, 53, 58, 58, 65, 65, 98, 98, 112, 112, 186, 186, 195, 195, 222, 222, 236, 236, 273, 273, 279, 279, 353, 353, 366, 366, 410, 410, 413, 413, 536, 536, 557, 557, 871, 871, 888, 888, 1040, 1040, 1062, 1062, 1081, 1081, 1100, 1100], "q = (0, 0, 1/2)": [54, 54, 62, 62, 64, 64, 73, 73, 89, 89, 110, 110, 185, 185, 192, 192, 222, 222, 235, 235, 274, 274, 278, 278, 350, 350, 370, 370, 410, 410, 414, 414, 538, 538, 555, 555, 854, 854, 922, 922, 1045, 1045, 1058, 1058, 1086, 1086, 1092, 1092]}, "dispersion_cm-1": {"(ζ, 0, 0)": {"ζ = 0": [0, 0, 0, 51, 63, 67, 77, 80, 83, 92, 102, 105, 110, 127, 203, 211, 218, 227, 232, 237, 242, 253, 312, 336, 342, 355, 355, 368, 397, 406, 424, 427, 516, 535, 582, 587, 691, 696, 900, 911, 1038, 1046, 1050, 1069, 1084, 1088, 1097, 1118], "ζ = 1/2*": [-10, 33, 46, 52, 59, 64, 71, 74, 78, 88, 97, 107, 115, 124, 203, 211, 218, 229, 230, 233, 245, 253, 314, 337, 340, 352, 358, 367, 399, 405, 423, 428, 518, 533, 581, 589, 691, 696, 901, 920, 1037, 1045, 1053, 1073, 1082, 1084, 1093, 1119], "ζ = 1": [-12, 49, 52, 54, 62, 67, 69, 74, 77, 77, 98, 103, 115, 128, 207, 209, 214, 225, 232, 234, 248, 252, 316, 338, 338, 348, 362, 366, 397, 409, 424, 427, 517, 533, 579, 590, 691, 696, 903, 930, 1032, 1046, 1060, 1077, 1079, 1081, 1084, 1119]}, "(0, ζ, 0)": {"ζ = 0": [0, 0, 0, 53, 63, 67, 77, 80, 83, 92, 102, 105, 110, 127, 203, 211, 218, 227, 232, 237, 242, 253, 312, 336, 345, 355, 355, 368, 396, 406, 425, 427, 510, 535, 582, 587, 691, 696, 911, 933, 1046, 1050, 1066, 1074, 1084, 1088, 1092, 1097], "ζ = 1/2*": [25, 36, 45, 54, 63, 66, 68, 77, 80, 92, 93, 106, 107, 129, 207, 210, 220, 225, 232, 240, 241, 245, 324, 331, 341, 346, 361, 365, 397, 407, 426, 426, 513, 534, 583, 587, 692, 696, 908, 932, 1044, 1054, 1056, 1075, 1079, 1085, 1087, 1111], "ζ = 1": [-12, 49, 52, 54, 62, 67, 69, 74, 77, 77, 98, 103, 115, 128, 207, 209, 214, 225, 232, 234, 248, 252, 316, 338, 338, 348, 362, 366, 397, 409, 424, 427, 517, 533, 579, 590, 691, 696, 903, 930, 1032, 1046, 1060, 1077, 1079, 1081, 1084, 1119]}, "(0, 0, ζ)": {"ζ = 0": [0, 0, 0, 51, 63, 67, 77, 80, 83, 93, 102, 105, 111, 127, 203, 211, 218, 227, 232, 237, 242, 253, 312, 342, 345, 355, 355, 368, 396, 406, 424, 427, 510, 535, 582, 587, 696, 900, 911, 939, 1038, 1046, 1050, 1067, 1084, 1088, 1093, 1097], "ζ = 1/8*": [-7, 13, 41, 51, 64, 69, 73, 81, 95, 98, 100, 103, 119, 126, 202, 210, 219, 226, 232, 237, 244, 251, 309, 336, 350, 353, 358, 365, 397, 406, 422, 426, 511, 535, 579, 585, 715, 900, 911, 938, 1039, 1046, 1051, 1066, 1084, 1088, 1092, 1097], "ζ = 1/4*": [18, 29, 54, 60, 65, 65, 73, 79, 97, 97, 105, 123, 131, 145, 200, 207, 220, 225, 232, 240, 245, 252, 302, 321, 351, 359, 360, 363, 401, 407, 418, 423, 516, 538, 568, 578, 759, 897, 912, 934, 1040, 1046, 1052, 1064, 1084, 1089, 1091, 1096], "ζ = 1/2": [54, 54, 62, 62, 64, 64, 73, 73, 89, 89, 110, 110, 185, 185, 192, 192, 222, 222, 235, 235, 274, 274, 278, 278, 350, 350, 370, 370, 410, 410, 414, 414, 538, 538, 555, 555, 854, 854, 922, 922, 1045, 1045, 1058, 1058, 1086, 1086, 1092, 1092]}}, "density_of_states": {"bin_width_cm-1": 100, "percent_of_modes": [20, 10, 17, 12, 8, 8, 0, 2, 3, 3, 15, 2], "percent_imaginary": 0.3}, "mean_frequency_cm-1": null, "zero_point_energy_meV_per_atom": null, "vibrational_entropy_J_per_K_mol_atoms": null, "isochoric_heat_capacity_J_per_K_mol_atoms": null}, "structure": {"cell": {"a": 9.706, "b": 8.708, "c": 5.738, "beta": 110.39}, "sites": [["Cr", "8f", 0.2136, 0.0931, 0.2355], ["O", "8f", 0.1159, 0.3985, 0.6631], ["O", "8f", 0.1492, 0.0043, 0.4509], ["O", "8f", 0.1515, 0.2612, 0.1923]], "relaxed_in": "r²SCAN+rVV10", "starting_structure": "a calculated one from the Alexandria database"}, "ground_state": {"method": "r²SCAN+rVV10", "program": "our DFT code", "energy_above_hull_meV_per_atom": 55, "magnetic_order": "none"}, "notes_on_the_results": {"notes": ["The force constants are from frozen waves at 6 distinct wavevectors, on a superlattice that is at least 11 Å across. One more wave was calculated, where the interpolation was imaginary. 3 further waves were calculated apart, and the interpolation doesn't use them.", "It isn't settled whether any mode is imaginary. The lowest calculated mode is 12i cm⁻¹ at the zone-boundary point q = (1, 0, 0). That mode's stiffness is within the calculation's noise of zero. It has 52% of its kinetic energy on O and 48% on Cr, and moves the atoms mostly along b. O moves furthest.", "The sums over the modes don't count as values, since they need every mode to be real, which is in doubt. With every imaginary mode, which is 0.3% of all, taken as a real one of the same size, the sums over the zone give a mean frequency of 434 cm⁻¹, a zero-point energy of 80.7 meV per atom, and at 298 K an entropy of 22.9 and a heat capacity of 17.4 J/(K·mol of atoms). The lowest gap in the spectrum runs from 370 to 396 cm⁻¹.", "The dispersion's lines are in the reciprocal axes of the conventional cell, and run from Γ up to the wave that doubles the primitive cell. A point with * is interpolated, which is least sure for the lowest branches, and can make a real mode imaginary. At ζ = 0 the longitudinal modes have their shift for that direction. Here the interpolation may well make the lowest modes too soft.", "The remaining notes are on the crystal's structure and ground state.", "Another structure of this formula, one from the Materials Project in space group Ama2, lies 12 meV per atom below the crystal."]}, "run_times": {"this_property": ["Our DFT code, r²SCAN+rVV10 single point, 3 runs (16 atoms): from 9 s (75 k-points) to 10 s (72 k-points) on 4 vCPUs (AMD EPYC), summing to 29 s.", "Our DFT code, r²SCAN+rVV10 single point, 193 runs: from 9 s (16 atoms, 96 k-points) to 3.0 min (128 atoms, 12 k-points) on 16 vCPUs, summing to 2.6 h.", "Our DFT code, r²SCAN DFPT permittivity and Born charges with their ground state (16 atoms, 60 k-points, further k-points of its own for the field's response): 16 s on 16 vCPUs (Intel Xeon).", "phonopy, phonon spectrum and thermal properties from given force constants (16 atoms): 5 s on 4 vCPUs (AMD EPYC).", "phonopy, phonon density of states from given force constants (16 atoms): 3 s on 4 vCPUs (AMD EPYC).", "phonopy, phonon dispersion from given force constants (16 atoms): 2 s on 4 vCPUs (AMD EPYC).", "Together these used 42 vCPU-hours."]}}